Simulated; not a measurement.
{"formula": "Zr2Nb3Si4", "space_group": "P2_1/c", "property": "relaxed structure and formation energy", "method": {"name": "r²SCAN", "program": "dft", "known_error": "On alloys and other crystals with few anions or none in our tests, it missed measured formation enthalpies by 0.05 eV per atom and volumes by 1.5% on average. Its competing phases and elements may have used any of our builds. Put on one zero, their energies agreed within 0.13 meV per atom in nine of ten, but about one magnetic run in fifty ended in another state."}, "notes": ["A learned potential took the relaxation's first steps, and DFT finished it. No distortion of lower symmetry was looked for, except any that an order of spins or orbitals brings, so the crystal may be unstable against one.", "The hull is built from a list of measured and predicted phases of these elements, in the same method. Most of those were relaxed by a learned potential and then loosely by DFT, which in a few left the potential's cell as it was.", "In our tests the cohesive energies of 22 transition metals missed by 0.4 eV per atom on average, and a compound carries its elements' errors in proportion.", "The states at the Fermi level are averaged over about 0.1 eV.", "A label such as Nb1 counts that element's sites, in the structure's order.", "The formation energy is relative to ω-Zr (lower in r²SCAN than its usual form), bcc Nb and diamond Si.", "Our list of phases has no other structure of this formula, so none was compared."], "values": {"formation_energy_eV_per_atom": -0.923, "energy_above_hull_meV_per_atom": 0, "cohesive_energy_eV_per_atom": 6.41, "band_gap_eV": 0.0, "states_at_fermi_level_per_eV_per_atom": 0.32, "unenhanced_sommerfeld_coefficient_mJ_per_K2_per_mol_of_atoms": 0.76, "density_g_per_cm3": 6.34, "volume_Å3_per_atom": 16.68, "magnetic_order": "none", "dimensions_of_bonding": 3, "is_polar": false, "nearest_neighbours_Å": {"Si–Si": 2.41, "Nb–Si": 2.55, "Zr–Si": 2.75}, "neighbours": {"Zr": "7 Si at 2.75 to 2.97 Å, 8 Nb at 3.23 to 3.66 Å and 3 Zr (1 at 3.42 and 2 at 3.53 Å)", "Nb1": "6 Si (2 at 2.66, 2 at 2.71 and 2 at 2.76 Å), 4 Nb (2 at 2.97 and 2 at 3.00 Å) and 4 Zr at 3.23 Å", "Nb2": "6 Si at 2.55 to 2.68 Å, 4 Nb (1 at 2.97, 1 at 3.00 and 2 at 3.51 Å) and 6 Zr at 3.24 to 3.66 Å", "Si1": "1 Si at 2.41 Å, 5 Nb at 2.55 to 2.71 Å and 3 Zr (1 at 2.78, 1 at 2.80 and 1 at 2.92 Å)", "Si2": "1 Si at 2.52 Å, 4 Nb at 2.55 to 2.76 Å and 4 Zr at 2.75 to 2.97 Å"}, "lowest_mixture_of_other_formulas": [{"formula": "Nb5Si3", "space_group": "I4/mcm", "share_of_atoms": 0.508, "formation_energy_eV_per_atom": -0.738, "structure_is_from": "the Materials Project"}, {"formula": "ZrSi", "space_group": "Cmcm", "share_of_atoms": 0.444, "formation_energy_eV_per_atom": -0.98, "structure_is_from": "the Materials Project"}, {"formula": "NbSi2", "space_group": "P6_422", "share_of_atoms": 0.048, "formation_energy_eV_per_atom": -0.535, "structure_is_from": "the Materials Project"}], "energy_above_that_mixture_meV_per_atom": -87}, "structure": {"cell": {"a": 6.877, "b": 6.877, "c": 6.724, "beta": 109.2}, "sites": [["Zr", "4e", 0.3101, 0.1717, 0.4364], ["Nb", "2a", 0, 0, 0], ["Nb", "4e", 0.2485, 0.6771, 0.2535], ["Si", "4e", 0.0086, 0.1252, 0.6284], ["Si", "4e", 0.4241, 0.5347, 0.643]], "relaxed_in": "r²SCAN", "before_relaxation": {"source": "a calculated one from the Alexandria database", "space_group": "P2_1/c", "cell": {"a": 6.902, "b": 6.899, "c": 6.744, "beta": 109.18}, "sites": [["Zr", "4e", 0.3105, 0.1711, 0.4369], ["Nb", "2a", 0, 0, 0], ["Nb", "4e", 0.2489, 0.6766, 0.2537], ["Si", "4e", 0.0092, 0.126, 0.629], ["Si", "4e", 0.4238, 0.5346, 0.6434]]}}, "notes_on_the_results": {"notes": ["The relaxed crystal is itself among the listed phases, one from Alexandria.", "No lower state came from starting with parallel spins."]}, "run_times": {"relaxation_and_ground_state": ["The learned potential PET-MAD, first guess at the structure, which DFT may not use (18 atoms): 18 s on 4 vCPUs (AMD EPYC).", "r²SCAN single point (18 atoms, 36 k-points, spin-polarised): 14 s on 4 vCPUs (AMD EPYC).", "r²SCAN single point, 4 runs (18 atoms): from 8 s (120 k-points, light settings) to 14 s (280 k-points) on 16 vCPUs (AMD EPYC), summing to 45 s.", "r²SCAN relaxation (18 atoms, 150 k-points, 5 steps): 19 s on 16 vCPUs (AMD EPYC).", "r²SCAN single point with band energies (18 atoms, 150 k-points, bands at 224 k-points): 22 s on 16 vCPUs (AMD EPYC).", "Together these used 25 vCPU-minutes."]}}